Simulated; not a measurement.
{"formula": "YVO4", "space_group": "I4_1/a", "property": "point defect", "of": {"defect": "Si on V's site"}, "method": {"name": "HSE06 supercell at one k-point, with the atoms held where r²SCAN left them after a search in PBEsol, and corrected for its size", "program": "VASP 6.6.1, with our DFT code for the band gap and the permittivities, and pydefect 0.10.1 for the correction", "known_error": "Only two deep acceptors' levels were checked, which were 0.06 and 0.13 eV deeper than measured; it binds localised holes less deeply than our study in r²SCAN, by up to 2 eV in the widest gaps."}, "notes": ["Charges from +3 to −1 were calculated, in a supercell of 60 atoms whose images lie 9.7 Å apart. There, at one mean-value k-point, away from Γ, VASP relaxed 17 defect structures with PBEsol, and then, with r²SCAN, the best at each charge that the defect held. A relaxation stops, often at its first step in the second functional, once it is predicted to gain under 4 meV more in the first or 8 meV in the second, and that gain is counted. One that runs out of steps may have up to 50 meV left. The size correction (after Kumagai and Oba) uses a static permittivity of 12.0 to 17.4 by axis.", "This Si has no valence electron left to give once the defect's charge is −1, so at +1 the further holes are on the host's atoms, some of which may have formed a new bond. Only the nearest neighbours are listed, so longer bonds may be left out.", "The remaining notes are on the crystal's structure and ground state.", "A real form can lie above another if it is made at high pressure or temperature. DFT can also misrank two forms, as r²SCAN puts rutile above anatase, and hcp Co above bcc.", "In our tests on thirteen oxides of pentavalent V, the gap in r²SCAN was from 13% narrower than the measured one to 30% wider, and more often wider."], "caution": "Some of these results are doubtful; see the notes after them.", "values": {"host_band_gap_eV": 4.4, "stable_charges": null, "transition_levels": [{"charges": "+1/0", "above_valence_band_eV": null, "below_conduction_band_eV": null}, {"charges": "0/-1", "above_valence_band_eV": 0.95, "below_conduction_band_eV": 3.45}]}, "structure": {"origin_choice": 2, "cell": {"a": 5.028, "c": 11.203}, "sites": [["Y", "4a", 0, 0.25, 0.125], ["V", "4b", 0, 0.25, 0.625], ["O", "16f", 0.1446, 0.0034, 0.2946]], "relaxed_in": "r²SCAN", "starting_structure": "a calculated one from the Materials Project"}, "ground_state": {"method": "r²SCAN", "program": "our DFT code", "energy_above_hull_meV_per_atom": 24, "magnetic_order": "none"}, "notes_on_the_results": {"notes": ["VASP then ran HSE06 on four of the defect's structures and on the perfect cell, with the atoms held. Those are the states that were stable in r²SCAN or might become so, and the hybrid hasn't tested any other charge. The valence-band top is the perfect cell's highest level, moved by r²SCAN's step from its k-point to the true top, and the gap of 4.4 eV is HSE06's by our DFT code.", "As the Fermi level rises through the gap, the defect's charge seems to go from +1 to 0, then −1. (+1/0) isn't settled, and came out 0.91 eV above the valence-band top and 3.49 eV below the conduction-band bottom. (0/−1) lies 0.95 eV above the valence-band top and 3.45 eV below the conduction-band bottom.", "Counting from the valence-band top, the study from r²SCAN's energies, in the same gap, has (+1/0) unsettled at 0.26 eV; (0/−1) at 1.28 eV. That study's energy at a charge of 0 isn't plain r²SCAN's, whose self-interaction tends to spread a carrier. The trapped hole's energy is taken from its orbital, as calculated in the same structure without that carrier. That study's figures are by VASP.", "At a charge of −1, it has 4 O at 1.67 Å, where V had 4 O at 1.72 Å. At a charge of 0, with one unpaired electron and 64% of the atoms' spin on one O, it has 4 O at 1.63 to 1.71 Å, where V had 4 O at 1.72 Å. At a charge of +1, it has 5 O at 1.61 to 1.83 Å, where V had 4 O at 1.72 Å, and lies 0.7 Å off the site, and one O atom has moved 1.0 Å towards the defect's site.", "With self-interaction taken out, the study in r²SCAN traps a hole 1.28 eV from the valence-band top, at a charge of 0. Methods can differ by half an eV or more on such a carrier, even on one structure.", "These further numbers aren't settled. In r²SCAN, a state at a charge of +2 lies 0.20 eV below the two that cross at (+1/0). That study leaves it out, since it can't put a further, loosely held hole on the same footing as the trapped first one, and the hybrid hasn't tested that charge. That leaves the list of stable charges and the level (+1/0) unsettled.", "In the study in r²SCAN, the last hole at a charge of +1 is bound hardly more deeply, if at all, than one that traps itself in the perfect crystal, which gains 0.31 eV with its self-interaction avoided. So it may belong or pass to the host, and that charge may not be stable. In such a compound of V, HSE06's gap may be too wide as well as too narrow, and the levels' depths err with it.", "The remaining notes are on the crystal's structure and ground state.", "The crystal lies 24 meV per atom above another structure of this formula, a measured one (COD 9009764) in space group I4_1/amd."]}, "run_times": {"this_property": ["Our DFT code, r²SCAN single point (12 atoms, 75 k-points): 4 s on 4 vCPUs (Intel Xeon 6975P-C).", "Our DFT code, HSE06 single point with band energies (12 atoms, 32 k-points, bands at 2 k-points): 19 s on 16 vCPUs (Intel Xeon).", "Our DFT code, r²SCAN single point with band energies (12 atoms, 128 k-points, bands at 4 k-points): 6 s on 4 vCPUs (AMD EPYC).", "Our DFT code, r²SCAN DFPT Γ-point phonons, permittivity and Born charges with their ground state (12 atoms, 75 k-points, further k-points of its own for the field's response): 27 s on 4 vCPUs (Intel Xeon 6975P-C).", "pydefect, finite-size charge corrections, 24 runs: 1 to 3 s each on 4 vCPUs (AMD EPYC), summing to 53 s.", "Its runs, timed or not, include those on the perfect crystal, and the semilocal search for the defect's structures."]}}